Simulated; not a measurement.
{"material": "amorphous SiO₂/largely crystalline HfO₂ with an oxide layer of 75% Y and 25% Eu", "family": "dipole layers between amorphous silica and largely crystalline hafnia", "design": {"dopant": "Y", "codopant": "Eu", "share": 25}, "added_cations_1e14_per_cm2": {"Eu": 1.81, "Y": 5.44}, "method": "Learned potentials made this structure. NEP89 quenched the two films, and PET-MAD relaxed them, and then, with every mass set to 25 u, melted the middle of the stack at 5000 K, held it at 3200 K for 4.5 ps, cooled it to 1400 K in 9 ps and then to 100 K, and relaxed it. r²SCAN in VASP at 420 eV (PAW, Γ point, dipole correction) then relaxed it for up to 12 steps, towards 0.12 eV/Å. Atoms tagged 0 stayed where the potentials put them, and those tagged 2 moved as one body. A threshold shift is the vacuum step of a blank, which is the same stack with a layer of HfO₂, less this stack's. The learned potential is poor for open 4f shells, so it melted Y in place of Eu, and only the DFT relaxation tells the two apart. There Eu is trivalent, with its 4f electrons held in the core, so their levels are left out of the gap. Our DFT code has no PAW file of Eu, Gd or Yb with 4f in the core, so VASP calculated these cells. The undoped ones are our DFT code's.", "check_against_measurements": "This method missed its check: for six elements, differences between mean shifts were 0.32 V off, where 0.25 was allowed and predicting no change gives 0.44. That supports a large change's direction, and not its size. The other quantities are unchecked. No measured shift was compared for Eu. Measured with Y alone, in other stacks: −0.14 V for 0.1 nm of its oxide, and −0.22 V for 0.7 nm (Zheng et al., IEEE Transactions on Electron Devices, 2022).", "limits": "There is no silicon channel, gate metal or fixed charge, and the layer was put at the interface by hand. The potentials have no explicit long-range electrostatics. PET-MAD's energies favour large dipoles more than r²SCAN's do, so it probably exaggerates differences between layers. The slab's free faces can set its gap. The melt's height is fixed by an assumed volume for each oxide, which the added thickness mostly repeats.", "note": "This is one small glass. Its step scatters from glass to glass by 0.6 to 1.2 V, depending on the layer, so only the mean of many is a prediction. A state's shares are of its weight inside VASP's PAW spheres, and another division would give other shares.", "zero_of_the_shifts": "The blank only adds HfO₂ to HfO₂, which should shift nothing, yet its vacuum step lies 0.26 ± 0.05 V from that of the stack with no layer, for an unknown cause. So the zero of these shifts is unsure by about that much, and those from the blank were mostly more negative than the measured ones.", "threshold_shift_of_all_cells_V": {"mean": -0.601, "standard_error": 0.073, "cells": 128, "mean_from_the_stack_with_no_layer": -0.336}, "r2SCAN": {"vacuum_step_hafnia_less_silica_eV": -1.186, "slab_gap_eV": 4.349, "highest_filled_state_shares": {"O": 0.95, "Si": 0.0, "Hf": 0.0, "Y": 0.03, "Eu": 0.01}, "lowest_empty_state_shares": {"O": 0.15, "Si": 0.0, "Hf": 0.8, "Y": 0.04, "Eu": 0.01}, "threshold_shift_V": -0.441, "largest_force_left_eV_per_angstrom": 0.183, "dopants": {"Eu": {"effective_coordination_number": 5.12, "oxygen_bond_angstrom": 2.287, "share_of_its_oxygens_on_Si": 0.55, "share_of_its_oxygens_on_Hf": 0.36}, "Y": {"effective_coordination_number": 5.39, "oxygen_bond_angstrom": 2.239, "share_of_its_oxygens_on_Si": 0.36, "share_of_its_oxygens_on_Hf": 0.6}}, "Si_O_Si_bridges": 43, "oxygens_on_one_Si": 10, "O_O_bonds": 0}, "structure_from_the_learned_potentials": {"cell_angstrom": [10.5, 10.5, 29.0], "elements": "O O O Si O Si Si Si O O O O O O Si O Si Si O O O O O O Si O Si O O Si Si Si O Si O O O Si Si O O O O O O O O Si O O O Si O Si O O O O O O Si O Si O Si O Si O Si O Si O O O O O O O Hf O O O O O O Hf Hf Hf O Hf O Hf O O Hf O O O O O O O O O O Hf O O Hf O O O O Hf O Hf Hf O O O O Hf O Hf O O Hf O O O Hf Hf O O Hf Hf Hf Hf O Hf Hf O O Hf Y Y Y O O Eu O Y O Y O O O Y O O O O O Eu", "tags": "10100011111111100111100011000101010111110011101110101110000000100111000011211211212212221111122212121121122211221111222221211221111121222221222111111111111111111111", "positions_angstrom": [[6.348, 8.251, 14.238], [4.009, 0.845, 5.657], [0.598, 2.736, 12.663], [4.506, 9.771, 5.772], [3.148, 3.468, 6.124], [2.521, 4.906, 6.721], [3.626, 5.05, 9.64], [9.004, 2.978, 9.126], [4.836, 0.062, 12.091], [8.494, 8.724, 12.485], [8.96, 4.116, 12.118], [2.071, 0.368, 12.708], [1.561, 7.239, 12.49], [7.487, 0.385, 11.367], [3.453, 0.988, 12.079], [4.399, 2.02, 8.017], [7.486, 9.611, 5.963], [4.098, 2.117, 9.633], [0.563, 1.14, 14.711], [3.119, 1.097, 10.452], [5.844, 7.241, 11.701], [7.993, 0.663, 5.822], [10.472, 0.589, 6.206], [8.596, 8.468, 5.549], [5.942, 0.362, 10.907], [7.532, 5.822, 10.435], [9.773, 7.464, 6.105], [3.448, 8.718, 5.061], [9.188, 4.302, 8.234], [0.635, 1.082, 13.074], [3.411, 1.947, 6.719], [8.8, 9.912, 11.507], [0.634, 7.739, 5.215], [10.449, 3.685, 11.507], [2.069, 1.305, 7.378], [10.286, 6.274, 14.23], [2.79, 6.17, 10.434], [6.108, 6.906, 13.317], [1.351, 6.57, 11.027], [7.715, 3.229, 10.035], [2.666, 6.396, 6.013], [0.243, 10.16, 8.602], [0.667, 7.648, 10.023], [3.371, 3.515, 10.034], [0.623, 5.125, 11.236], [9.349, 5.873, 6.032], [5.791, 9.778, 9.718], [0.929, 7.412, 13.967], [9.071, 9.174, 10.049], [8.902, 1.745, 8.1], [5.548, 1.824, 10.298], [9.834, 4.478, 6.746], [5.158, 5.303, 9.976], [7.524, 4.345, 11.195], [10.277, 2.848, 10.138], [1.863, 9.152, 6.901], [10.144, 7.732, 7.682], [6.03, 9.548, 5.19], [9.42, 3.087, 5.94], [0.948, 4.583, 6.894], [9.185, 1.55, 6.5], [3.348, 5.159, 8.078], [6.086, 6.595, 10.191], [7.209, 9.273, 7.526], [2.166, 7.961, 5.786], [3.775, 2.326, 12.909], [10.269, 8.652, 9.079], [7.036, 3.258, 15.137], [1.078, 0.036, 7.262], [4.611, 9.432, 7.369], [5.838, 8.989, 8.324], [5.655, 7.423, 8.712], [0.472, 2.376, 18.15], [3.128, 6.135, 18.048], [1.563, 4.296, 23.887], [7.505, 6.084, 13.734], [8.422, 5.894, 18.143], [4.002, 0.787, 23.937], [9.601, 0.856, 18.392], [10.085, 4.004, 16.255], [1.598, 2.549, 21.93], [8.23, 4.254, 19.982], [1.562, 0.796, 23.883], [6.815, 7.79, 23.888], [0.392, 0.739, 20.191], [5.44, 4.29, 22.414], [0.191, 4.293, 22.412], [8.108, 6.039, 23.512], [0.39, 4.241, 20.103], [7.024, 2.569, 19.861], [8.359, 2.632, 18.116], [1.774, 6.049, 19.731], [5.704, 6.096, 18.403], [4.005, 4.289, 23.938], [5.439, 0.788, 22.415], [9.252, 0.792, 23.939], [2.9, 9.338, 17.956], [1.6, 9.541, 21.929], [0.198, 9.586, 17.979], [9.255, 4.291, 23.937], [8.516, 8.18, 16.574], [0.354, 7.835, 20.135], [9.571, 2.544, 22.122], [5.741, 4.225, 20.278], [5.544, 9.602, 18.345], [8.106, 9.539, 23.513], [9.576, 9.544, 22.124], [4.323, 2.539, 22.124], [6.796, 9.634, 19.92], [2.868, 4.298, 20.012], [6.85, 6.041, 21.928], [9.574, 6.041, 22.118], [2.897, 7.798, 20.027], [7.012, 1.958, 16.627], [5.672, 7.827, 20.304], [9.693, 4.312, 18.348], [8.105, 2.541, 23.514], [4.324, 9.538, 22.121], [6.851, 9.535, 21.931], [6.814, 4.293, 23.884], [1.564, 7.79, 23.881], [3.974, 0.714, 17.825], [1.6, 6.038, 21.925], [9.535, 7.629, 18.227], [0.426, 6.076, 18.185], [4.325, 6.039, 22.121], [0.188, 0.794, 22.414], [5.748, 0.863, 20.367], [2.921, 0.711, 19.698], [8.266, 0.403, 16.83], [1.698, 9.493, 19.718], [1.822, 2.503, 19.768], [9.256, 7.789, 23.934], [8.194, 0.647, 19.756], [0.191, 7.79, 22.409], [5.443, 7.788, 22.414], [2.855, 6.038, 23.51], [2.854, 2.54, 23.513], [4.004, 7.788, 23.938], [7.107, 6.002, 19.775], [2.856, 9.537, 23.512], [6.848, 2.539, 21.931], [6.811, 0.79, 23.884], [4.389, 7.759, 18.59], [8.674, 7.903, 14.343], [4.395, 4.286, 18.5], [6.423, 9.166, 16.245], [3.468, 4.082, 15.635], [3.033, 2.599, 18.039], [5.076, 3.679, 13.865], [5.765, 2.457, 18.181], [1.696, 2.781, 16.094], [4.885, 5.978, 13.901], [8.87, 4.487, 14.45], [9.982, 0.388, 12.146], [0.203, 8.841, 14.268], [8.104, 8.025, 19.557], [3.642, 6.271, 15.72], [5.506, 0.705, 16.237], [2.069, 7.546, 15.125], [4.787, 7.837, 16.584], [2.737, 0.821, 16.265], [6.378, 4.044, 12.232], [1.44, 9.676, 15.936]]}, "structure_after_r2SCAN": {"cell_angstrom": [10.5, 10.5, 29.0], "elements": "O O O Si O Si Si Si O O O O O O Si O Si Si O O O O O O Si O Si O O Si Si Si O Si O O O Si Si O O O O O O O O Si O O O Si O Si O O O O O O Si O Si O Si O Si O Si O Si O O O O O O O Hf O O O O O O Hf Hf Hf O Hf O Hf O O Hf O O O O O O O O O O Hf O O Hf O O O O Hf O Hf Hf O O O O Hf O Hf O O Hf O O O Hf Hf O O Hf Hf Hf Hf O Hf Hf O O Hf Y Y Y O O Eu O Y O Y O O O Y O O O O O Eu", "tags": "10100011111111100111100011000101010111110011101110101110000000100111000011211211212212221111122212121121122211221111222221211221111121222221222111111111111111111111", "positions_angstrom": [[6.042, 8.342, 13.999], [4.009, 0.845, 5.657], [0.53, 2.724, 12.571], [4.506, 9.771, 5.772], [3.148, 3.468, 6.124], [2.521, 4.906, 6.721], [3.583, 5.031, 9.635], [8.959, 2.976, 9.101], [4.666, 0.024, 12.032], [8.26, 8.684, 12.262], [8.899, 4.138, 11.997], [1.888, 0.308, 12.609], [1.477, 7.157, 12.465], [7.355, 0.431, 11.343], [3.268, 0.923, 11.971], [4.399, 2.02, 8.017], [7.486, 9.611, 5.963], [3.999, 2.107, 9.607], [0.25, 1.13, 14.534], [2.992, 1.041, 10.333], [5.67, 7.282, 11.537], [7.993, 0.663, 5.822], [10.472, 0.589, 6.206], [8.596, 8.468, 5.549], [5.813, 0.36, 10.895], [7.48, 5.834, 10.381], [9.773, 7.464, 6.105], [3.448, 8.718, 5.061], [9.188, 4.302, 8.234], [0.456, 1.063, 12.92], [3.411, 1.947, 6.719], [8.642, 9.913, 11.369], [0.634, 7.739, 5.215], [10.4, 3.697, 11.434], [2.069, 1.305, 7.378], [9.937, 6.288, 13.99], [2.763, 6.177, 10.41], [5.819, 6.968, 13.145], [1.305, 6.566, 10.969], [7.627, 3.219, 9.947], [2.666, 6.396, 6.013], [0.243, 10.16, 8.602], [0.608, 7.683, 10.029], [3.269, 3.504, 10.017], [0.585, 5.112, 11.119], [9.349, 5.873, 6.032], [5.722, 9.792, 9.697], [0.616, 7.387, 13.815], [8.952, 9.199, 9.913], [8.902, 1.745, 8.1], [5.416, 1.837, 10.337], [9.834, 4.478, 6.746], [5.128, 5.246, 9.934], [7.455, 4.343, 11.099], [10.223, 2.818, 10.102], [1.863, 9.152, 6.901], [10.144, 7.732, 7.682], [6.03, 9.548, 5.19], [9.42, 3.087, 5.94], [0.948, 4.583, 6.894], [9.185, 1.55, 6.5], [3.348, 5.159, 8.078], [6.028, 6.57, 10.114], [7.209, 9.273, 7.526], [2.166, 7.961, 5.786], [3.531, 2.299, 12.744], [10.223, 8.668, 9.054], [6.7, 3.326, 14.942], [1.078, 0.036, 7.262], [4.611, 9.432, 7.369], [5.838, 8.989, 8.324], [5.655, 7.423, 8.712], [0.03, 2.416, 17.822], [2.643, 6.256, 17.747], [0.998, 4.378, 23.516], [7.18, 6.153, 13.628], [7.946, 5.979, 17.845], [3.437, 0.869, 23.566], [9.142, 0.939, 18.091], [9.689, 4.068, 16.01], [1.033, 2.632, 21.56], [7.686, 4.349, 19.645], [0.997, 0.878, 23.513], [6.25, 7.873, 23.517], [-0.151, 0.832, 19.874], [4.875, 4.373, 22.043], [-0.374, 4.375, 22.041], [7.543, 6.122, 23.141], [-0.143, 4.295, 19.773], [6.515, 2.665, 19.528], [7.915, 2.702, 17.839], [1.286, 6.138, 19.401], [5.215, 6.192, 17.995], [3.44, 4.371, 23.567], [4.874, 0.871, 22.044], [8.688, 0.874, 23.569], [2.469, 9.443, 17.718], [1.035, 9.623, 21.559], [-0.258, 9.661, 17.735], [8.69, 4.373, 23.567], [8.107, 8.29, 16.342], [-0.186, 7.918, 19.818], [9.006, 2.626, 21.751], [5.207, 4.316, 19.916], [5.08, 9.693, 18.026], [7.541, 9.621, 23.142], [9.011, 9.626, 21.753], [3.758, 2.621, 21.754], [6.308, 9.716, 19.59], [2.334, 4.399, 19.649], [6.285, 6.124, 21.558], [9.009, 6.124, 21.748], [2.362, 7.886, 19.712], [6.597, 2.005, 16.362], [5.126, 7.902, 19.949], [9.206, 4.401, 18.044], [7.54, 2.623, 23.144], [3.76, 9.62, 21.751], [6.286, 9.618, 21.56], [6.249, 4.375, 23.514], [0.999, 7.872, 23.51], [3.585, 0.81, 17.606], [1.036, 6.12, 21.555], [9.055, 7.698, 17.994], [-0.066, 6.157, 17.886], [3.76, 6.121, 21.751], [-0.376, 0.877, 22.044], [5.2, 0.938, 19.997], [2.384, 0.791, 19.422], [7.868, 0.482, 16.504], [1.196, 9.587, 19.416], [1.322, 2.587, 19.448], [8.691, 7.872, 23.563], [7.661, 0.716, 19.392], [-0.373, 7.872, 22.039], [4.878, 7.871, 22.044], [2.291, 6.12, 23.139], [2.29, 2.623, 23.142], [3.44, 7.87, 23.567], [6.563, 6.082, 19.414], [2.291, 9.62, 23.141], [6.283, 2.622, 21.561], [6.247, 0.872, 23.514], [3.87, 7.865, 18.269], [8.375, 7.961, 14.167], [3.883, 4.373, 18.113], [6.012, 9.268, 15.958], [3.203, 4.142, 15.531], [2.585, 2.647, 17.792], [4.797, 3.733, 13.678], [5.298, 2.528, 17.86], [1.342, 2.827, 15.851], [4.558, 6.054, 13.646], [8.496, 4.521, 14.239], [9.832, 0.385, 11.97], [-0.08, 8.85, 13.967], [7.566, 8.09, 19.254], [3.319, 6.337, 15.457], [5.101, 0.789, 15.944], [1.612, 7.497, 15.093], [4.303, 8.009, 16.27], [2.42, 0.912, 16.022], [6.347, 4.042, 12.174], [1.082, 9.715, 15.744]]}, "run_times": ["melt and quench of 2 cells with the learned potential PET-MAD, 64 runs (164 atoms): 2,312 to 5,777 s each on 4 vCPUs (AMD EPYC, Intel Xeon).", "r²SCAN relaxation in VASP, 128 runs (164 atoms): 1,114 to 4,416 s each on 16 vCPUs (AMD EPYC, Intel Xeon).", "HSE06 single point in VASP, 4 runs (164 atoms): 1,417 to 2,151 s each on 16 vCPUs (AMD EPYC)."]}